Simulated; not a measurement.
{"formula": "PdTcI6", "space_group": "C2/m", "property": "altermagnetism and spin splitting", "method": {"name": "r²SCAN+rVV10", "program": "dft", "known_error": "Its classing of a given order agreed with a second analysis for all 137 antiferromagnets in our tests, so it is as sure as the calculated order and structure."}, "notes": ["These values belong to the calculated collinear order, which may well not be the real one, and another order would have others.", "In the calculated order, spins are opposed in half of the Tc–Tc pairs at 6.81 Å and in all at 7.19 Å. The real crystal's pattern can be another.", "The values leave out spin–orbit coupling.", "The remaining notes are on the crystal's structure and ground state.", "A non-collinear magnetic order, of which none was calculated, may be lower.", "Without a U, the gap in r²SCAN+rVV10 of a compound with moments on an open d shell can be several times too narrow.", "r²SCAN+rVV10 can choose the wrong magnetic order, or give one to a crystal that really has none."], "values": {"is_altermagnet": false, "largest_spin_moment_within_a_sphere_μB": 2.19}, "structure": {"cell": {"a": 7.191, "b": 11.561, "c": 7.241, "beta": 114.75}, "sites": [["Pd", "2a", 0, 0, 0], ["Tc", "2d", 0, 0.5, 0.5], ["I", "4i", 0.2791, 0, 0.7229], ["I", "8j", 0.2371, 0.1615, 0.2423]], "relaxed_in": "r²SCAN+rVV10", "starting_structure": "a calculated one from the Alexandria database"}, "ground_state": {"method": "r²SCAN+rVV10", "program": "dft", "energy_above_hull_meV_per_atom": 37, "magnetic_order": "antiferromagnetic"}, "notes_on_the_results": {"notes": ["It isn't an altermagnet, since a translation takes one spin's atoms to the other's, which makes the two spins' bands the same at every k-point. None of the orders that were searched is one."]}}